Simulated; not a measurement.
{"step": "MoO2I2* → MoO2I* + I*", "covered_by": "CH3*, 8 in the cell, or 7.2 a nm²", "face": "Mo(321)", "about": "Part of a network of reactions for the thermal atomic layer deposition of Mo on itself. The slab was cut from the crystal at rev-vdW-DF2's lattice (a = 3.149 Å), and is 8.2 Å thick, with its lowest 45% of atoms held. It has narrow (110) terraces, between close-packed steps. In rev-vdW-DF2's tests of this slab with Cl, CO and an adatom, a finer k-mesh than the energies' moved an energy of adsorption by up to 0.02 eV (0.9%), a wider cell (where the site was the same) by 0.010 eV (0.5%), and more held layers by 0.007 eV (0.4%), where the percentages are of those energies' mean size.", "method": "Plane-wave PAW DFT in our DFT code. rev-vdW-DF2 made the structures and vibrations, from starts that learned potentials proposed, and r²SCAN+rVV10, optB88-vdW and RPBE are single points on those structures. optB88-vdW is close kin to rev-vdW-DF2, so their agreement shows little. RPBE has no dispersion, so it binds large fragments too weakly, to the slab and to each other. A star marks what is adsorbed. Energies are electronic, with no zero-point energy unless they say so. PET-MAD ran with D3 dispersion. The slab is Mo66, with its lowest 30 atoms held, in a cell of 1.11 nm² by 25 Å, with a dipole correction. Its k-mesh is 2×2 shifted for structures and 3×3 for energies, which are extrapolated from a Gaussian smearing of 0.2 eV. Each energy had a search for lower electronic states. rev-vdW-DF2's also tested for a magnet, and the other methods have spin only where it found one. In a bond or a structure the slab's atoms are marked (s) and the layer's (l), and z is from the slab's highest atom under the layer alone. Atoms count as bonded within 1.22 times the sum of their covalent radii plus 0.1 Å, and hollows of different stacking aren't told apart. Wavenumbers are with the slab held still, so by the reduced mass the stretch of a bond to one of its atoms is too low, by up to about half where that atom is much the lighter. The layer is held still too, so the stretch of a heavy atom's bond to one of its light atoms can be several times too low. The layer's copies are spectators, and whatever the equation names is added to them. Every structure has that same count, which stay whole on the slab but are arranged anew, and its energy is taken against the layer alone, as its own search arranged it, which needn't be the lowest way. What is added can squeeze the spectators into the rest of a small cell, which can cost more than on a wide face at this coverage. Only a metal atom that is added, bare or in a complex, may bond to spectators, and not if one of its ligands is their like. Any other bond to one counts as another species, and so as another step. Whether such a layer would form, or last at a process's temperature, isn't tested here. Each reactant and product is at its lowest found, in a cell of its own with the whole layer. But MoO2I2* was sought by landing the free molecule, so a lower form may lie behind a barrier. A path may pass through such a form, and the values still count from the given one.", "the_layer_alone_in_rev-vdW-DF2": {"copies_by_their_bonds": {"C to 2 Mo": 6, "C to 3 Mo": 2}}, "search": "The learned potential PET-MAD began 18 scans and 40 guesses with the bonds half made, tried tops in 80 further arrangements of the spectators, and refined the lowest. Another search began from a low pose of MoO2I2* that DFT had relaxed. DFT tried only the lowest few paths, and a lower one may exist. Moves between sites, of the spectators too, are taken to be faster than the step.", "known_errors": ["Against 15 barriers of small molecules on Ru, Rh, Ir and NiAl, derived from measurements (three are those of functionals that match molecular beams, one of them RPBE), the mean absolute error was 0.41 eV (46% of the mean size) in rev-vdW-DF2, 0.50 (55%) in r²SCAN+rVV10, 0.35 (39%) in optB88-vdW and 0.16 (18%) in RPBE. On average rev-vdW-DF2 put the 7 from the gas 0.56 eV (77%) too low, the 5 splittings on the surface 0.29 eV (31%) too low and the 3 recombinations 0.28 eV (22%) too high. In rev-vdW-DF2, 29 differences between them of over 0.2 eV (0.87 on average) were 58% off, and 86% had the right sign. So rev-vdW-DF2 missed our pass mark (0.2 eV and 25%, with differences under 50% off and 85% right in sign). RPBE met it. Trends between faces are barely tested. No measured case had a halogen, a precursor or a large ligand, or was on Mo or a silicide.", "In all 26 whole reactions that were checked against tabulated enthalpies (of metal halides, carbonyls and RuO₄), all four methods put the way from the gaseous precursor to the film too far uphill, by a mean 1.6 to 1.9 eV a molecule (47% to 57% of the mean size). Their spread doesn't show this error, and how it's shared among the steps is unknown.", "That check is of clean faces. Among spectators only two values were checked, water's binding among O on Ru and CO's barrier to burning among O on Rh (with 0.44 of a layer, against the measured 0.5), and the mean absolute error was 0.18 eV (20% of the mean size) in rev-vdW-DF2, 0.33 (37%) in r²SCAN+rVV10, 0.18 (21%) in optB88-vdW and 0.27 (30%) in RPBE. These are too few for a pass.", "A lower arrangement may exist. A fragment that is no step's reactant has seldom had such a start.", "Of 161 random states and tops on covered faces, a search twice as long from another seed found one lower by over 0.1 eV for 29 (18%), by 1.12 eV at most, and only a higher one for 25. It found one for 1 of the 2 that had none.", "In 14 random cases with no spin in the narrower cells, VASP's r²SCAN+rVV10 gave the saddles' heights over their two ends within 0.008 eV of this program's on average (1.0% of their mean size), and 0.04 eV at worst."], "outcome": "On the lowest proposed path DFT found no saddle, and its products relaxed straight back to the reactants. The path may rise further, so the barrier is a lower bound for it. The top is no stationary point: DFT relaxed it with its reacting coordinates held where PET-MAD's path was highest, and with springs on any other bond within the adsorbate that was about to part.", "top_above_the_reactants_eV": {"covered": {"rev-vdW-DF2": 0.68, "r²SCAN+rVV10": 0.6, "optB88-vdW": 0.8, "RPBE": 0.8, "range": "0.20 eV, 28% of their mean size (0.20 eV without RPBE)"}, "clean": {"rev-vdW-DF2": 0.19, "r²SCAN+rVV10": 0.18, "optB88-vdW": 0.2, "RPBE": 0.15}}, "top_above_the_free_molecule_eV": {"covered": {"rev-vdW-DF2": -3.11, "r²SCAN+rVV10": -3.62, "optB88-vdW": -3.01, "RPBE": -0.08, "range": "3.54 eV, 144% of their mean size (0.61 eV without RPBE)", "signs": "agree"}, "clean": {"rev-vdW-DF2": -6.87, "r²SCAN+rVV10": -7.64, "optB88-vdW": -6.7, "RPBE": -4.66}}, "entrance": "PET-MAD pressed the molecule through the layer onto the slab and lifted it off in several ways, and DFT relaxed only the highest point of the lowest one or two, with the height of its centre held and springs that keep its bonds from stretching far, which can raise it. A point whose layer then moved by over 0.8 Å is passed over, so the easiest way in may be lower. It lay 4.4 Å from the slab, and at -0.46 eV against the free molecule in rev-vdW-DF2. So no clear barrier over the gas was seen, but the potential may hide one further in. The layer moved by up to 0.3 Å in that relaxation, so a point further in may lie higher.", "rates": {"about": "By transition-state theory, at kT/h over the highest in free energy of the top and the two sides, with no tunnelling, diffusion or count of equivalent paths. Where two fragments meet, a constant is per site, and is to be multiplied by both coverages. The adsorbate's atoms vibrate harmonically on a rigid slab, with imaginary modes and those under 50 cm⁻¹ raised to that, which understates the entropy of what is loosely bound. They leave out the layer's own vibrations and the entropy of its arrangements. The products apart have no energy here, so no rise to them is counted.", "°C": [200, 300, 400], "forward": {"rev-vdW-DF2_zero_point_change_to_the_top_eV": -0.01, "rev-vdW-DF2_prefactor_over_the_top_at_300_°C_per_s": "1.8e+12", "log10_rate_constant_per_s": {"rev-vdW-DF2": [5.1, 6.3, 7.2], "r²SCAN+rVV10": [6.0, 7.1, 7.9], "optB88-vdW": [3.8, 5.3, 6.3], "RPBE": [3.8, 5.3, 6.4], "range": [2.2, 1.8, 1.6], "range_without_RPBE": [2.2, 1.8, 1.6]}}, "from_the_gas": {"about": "Of an ideal gas that is trapped at every collision, and then either leaves or takes this step, on 15 sites a nm². It assumes a free way to where the path begins, which may be a ready hole in the layer, so the real chance may be orders of magnitude lower.", "collisions_per_site_and_s_at_10_Pa": [4100.0, 3800.0, 3500.0], "log10_chance_per_collision_if_the_way_in_is_free": {"rev-vdW-DF2": [0.0, 0.0, 0.0], "r²SCAN+rVV10": [0.0, 0.0, 0.0], "optB88-vdW": [0.0, 0.0, 0.0], "RPBE": [-6.6, -6.6, -6.5], "range": [6.6, 6.6, 6.5], "range_without_RPBE": [0.0, 0.0, 0.0]}}}, "in_rev-vdW-DF2": {"apart": {"MoO2I2*": "Mo to 6 Mo; I to 1 Mo; O to 3 Mo; O to 2 Mo"}, "along_the_path": {"before": {"eV_against_the_top_on_the_structures_mesh": -0.64, "parting_Mo1–I2_Å": 2.75, "bonded": "Mo to 6 Mo; I to 1 Mo; O to 3 Mo; O to 2 Mo"}, "top": {"eV_against_the_top_on_the_structures_mesh": 0.0, "parting_Mo1–I2_Å": 3.64, "bonded": "Mo to 6 Mo; I to 2 Mo; O to 3 Mo; O to 2 Mo"}}, "at_the_top": {"bonds_to_the_slab_Å": {"Mo1–Mo(s)": [2.58, 2.58, 2.7, 2.86, 3.1, 3.28], "I2–Mo(s)": [2.81, 2.82], "O4–Mo(s)": [2.04, 2.17, 2.18], "O5–Mo(s)": [2.0, 2.1]}, "own_bonds_Å": {"Mo1–I3": 2.8, "Mo1–O4": 2.06, "Mo1–O5": 2.04}, "bader_charge_e": -2.15, "bader_charges_e": {"Mo1": 0.87, "I2": -0.35, "I3": -0.48, "O4": -1.12, "O5": -1.07}, "work_function_eV": {"the_layer_alone": 3.82, "with_it": 4.62}, "wavenumbers_cm-1": "33 61 64 90 96 125 132 153 203 296 334 433 473 506 510", "to_the_nearest_spectators_Å": ["O4–H(l) 2.35", "I2–H(l) 2.61", "I2–H(l) 2.70"], "structure_Å": "Mo1 0.00 0.00 0.64; I2 -1.81 3.06 1.39; I3 0.72 0.73 3.25; O4 1.89 -0.68 0.15; O5 -1.77 -0.73 1.35; Mo(s) -1.14 0.32 -1.65; Mo(s) 0.90 -1.60 -1.54; Mo(s) -0.17 2.71 -0.86; Mo(s) 1.94 1.07 -0.90; Mo(s) -3.20 -0.34 0.01; Mo(s) -1.13 -2.24 0.04; Mo(s) -2.14 4.66 -0.90; Mo(s) 3.83 -0.93 -0.80; H(l) 3.73 -1.41 1.41; H(l) -4.40 3.07 1.61; H(l) 0.64 3.91 2.14"}}, "doubts": ["Some of these results are doubtful; see the notes after them."], "notes_on_the_results": {"doubts": ["On PET-MAD 84 of 112 starts of MoO2I2* on the clean face broke up, so it may split as it lands. Its state is only the lowest that stayed whole."]}, "run_times": ["a search for a fragment's layers with the learned potential PET-MAD (138 atoms): 4,027 s on 16 vCPUs (AMD EPYC).", "anneals by molecular dynamics, and relaxations with a learned potential, and not DFT (98 atoms): 57 s on one shared H100.", "relaxations with a learned potential, and not DFT (98 atoms): 3 s on one shared H100.", "rev-vdW-DF2 relaxation of a slab in our DFT code, 5 runs (98 atoms): 101 to 323 s each on 16 vCPUs (AMD EPYC, Intel Xeon).", "rev-vdW-DF2 single point on a slab in our DFT code, with a search for lower electronic states, 3 runs (98 to 103 atoms): 35 to 536 s each on 16 vCPUs (AMD EPYC, Intel Xeon).", "a search for a fragment's poses with the learned potential PET-MAD (71 atoms): 1,011 s on 16 vCPUs (AMD EPYC).", "a search for a step's saddles with the learned potential PET-MAD, 3 runs (71 to 103 atoms): 513 to 3,089 s each on 16 vCPUs (AMD EPYC).", "a search for a fragment's poses among spectators with the learned potential PET-MAD (103 atoms): 923 s on 16 vCPUs (AMD EPYC).", "rev-vdW-DF2 search for a saddle and its ends in our DFT code, with the learned potential PET-MAD choosing the steps, 2 runs (103 atoms): 2,163 to 3,126 s each on 16 vCPUs (AMD EPYC, Intel Xeon).", "r²SCAN+rVV10 single point on a slab in our DFT code, with a search for lower electronic states, 2 runs (98 to 103 atoms): 221 to 244 s each on 16 vCPUs (AMD EPYC, Intel Xeon).", "optB88-vdW single point on a slab in our DFT code, with a search for lower electronic states, 2 runs (98 to 103 atoms): 98 to 166 s each on 16 vCPUs (AMD EPYC, Intel Xeon).", "RPBE single point on a slab in our DFT code, with a search for lower electronic states, 2 runs (98 to 103 atoms): 78 s each on 16 vCPUs (AMD EPYC, Intel Xeon).", "rev-vdW-DF2 force constants of an adsorbate by finite differences in our DFT code (103 atoms): 653 s on 16 vCPUs (Intel Xeon)."]}